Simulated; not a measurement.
{"formula": "C4H4BaO6", "space_group": "P2_1/c", "property": "Bader charges", "method": {"name": "r²SCAN+rVV10, with Bader's analysis of the density", "program": "our DFT code", "known_error": "In our tests on over 100 crystals, our DFT code's and VASP's mean charges of an element differed by 0.01 e in the median, and by about 0.3 e at most, in perchlorates, where our DFT code's match a calculation with all the electrons."}, "notes": ["Sites are numbered by element in the order of the structure's list, and are given only where an element's atoms differ by 0.05 e or more.", "A Bader charge is not an oxidation state: in a salt it's usually smaller, and in an alloy it also counts how the atoms share the space.", "Our own script averages the atoms' charges, and gives any maximum of the density on a bond between two like atoms of a non-metal or metalloid to those atoms.", "The remaining notes are on the crystal's structure and ground state.", "The gap in r²SCAN+rVV10 is typically 20 to 30% too narrow, by our tests."], "values": {"mean_charges_e": {"Ba": 1.71, "H": 0.35, "C": 1.12, "O": -1.27}, "charges_of_unlike_sites_e": {"H1": 0.08, "H2": 0.63, "H3": 0.08, "H4": 0.63, "C1": 1.74, "C2": 0.5, "C3": 0.51, "C4": 1.73, "O1": -1.21, "O2": -1.29, "O3": -1.31, "O4": -1.29, "O5": -1.22, "O6": -1.29}, "mean_basin_volumes_Å3": {"Ba": 23.5, "H": 3.6, "C": 5.3, "O": 15.0}}, "structure": {"cell": {"a": 8.138, "b": 10.184, "c": 7.183, "beta": 91.93}, "sites": [["Ba", "4e", 0.2401, 0.1159, 0.4104], ["H", "4e", 0.1109, 0.6353, 0.4238], ["H", "4e", 0.1678, 0.6528, 0.0657], ["H", "4e", 0.3991, 0.5862, 0.4774], ["H", "4e", 0.461, 0.0589, 0.7498], ["C", "4e", 0.1557, 0.0702, 0.8778], ["C", "4e", 0.1738, 0.5744, 0.3226], ["C", "4e", 0.3565, 0.6076, 0.3339], ["C", "4e", 0.3905, 0.7462, 0.8071], ["O", "4e", 0.103, 0.5929, 0.141], ["O", "4e", 0.1076, 0.151, 0.7557], ["O", "4e", 0.1991, 0.1001, 0.0422], ["O", "4e", 0.2893, 0.6654, 0.8659], ["O", "4e", 0.4457, 0.5335, 0.2045], ["O", "4e", 0.4756, 0.2158, 0.768]], "relaxed_in": "r²SCAN+rVV10", "starting_structure": "a measured one from the Crystallography Open Database"}, "ground_state": {"method": "r²SCAN+rVV10", "program": "our DFT code", "energy_above_hull_meV_per_atom": 128, "magnetic_order": "none"}, "run_times": {"this_property": ["Our DFT code, r²SCAN+rVV10 single point with Bader charges (60 atoms, 72 k-points): 37 s on 16 vCPUs (AMD EPYC)."]}}